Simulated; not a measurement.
{"formula": "ZrFe5B2", "space_group": "Immm", "property": "magnetocrystalline anisotropy and orbital moments", "method": {"name": "r²SCAN with spin–orbit coupling, in the projected form, by second variation, summed by tetrahedra, without the spins' canting", "program": "dft", "known_error": "On 20 ferromagnetic metals in our tests, given their measured structures and orders, it had the measured easy direction for 16 and the anisotropy constant within a factor of two for 10, but another order can reverse its sign. r²SCAN has no unique form for spins that can tilt. On 60 random magnets with small cells, in the DFT code but with smearing, older PAW data and coarser k-meshes, the spin–orbit part in its multicollinear form, which we trust less, differed from the projected form's by a median of 21%, and had the other sign for 6."}, "notes": ["The anisotropy field is 2K/M, the magnetic hardness is √(K/μ₀M²), and the bound on the energy product is for a coercivity as large as that field.", "The anisotropy is for 0 K, and includes the dipolar energy. We haven't tested the orbital moments against measurements.", "An element's sites are numbered as they come in the structure.", "The remaining notes are on the crystal's structure and ground state.", "r²SCAN puts the magnetic metals Cr, Fe and Co too low in energy beside many of their compounds, so one that has been made can seem unstable, most of all where that element is among its competing phases.", "r²SCAN can give a metal moments that are too large, or that the real one lacks, and can choose the wrong order."], "structure": {"cell": {"a": 3.209, "b": 6.583, "c": 8.473}, "sites": [["Zr", "2a", 0, 0, 0], ["Fe", "2d", 0.5, 0, 0.5], ["Fe", "8l", 0, 0.1862, 0.3404], ["B", "4j", 0.5, 0, 0.2402]], "relaxed_in": "r²SCAN", "starting_structure": "a guess, made by putting other elements into a known structure and scaling its cell"}, "values": {"anisotropy_constant_MJ_per_m3": 0.2, "anisotropy_energy_meV_per_magnetic_atom": 0.022, "easy_axis": "a", "hard_axis": "b", "direction_is_clear_of_the_k_point_error": true, "anisotropy_field_T": 0.36, "magnetic_hardness_parameter": 0.36, "bound_on_the_energy_product_kJ_per_m3": 301, "spin_magnetisation_T": 1.42, "orbital_moments_μB": {"spins along a": {"Zr": -0.02, "Fe1": 0.047, "Fe2": 0.052, "B": -0.003}, "spins along c": {"Zr": -0.02, "Fe1": 0.047, "Fe2": 0.048, "B": -0.003}}}, "ground_state": {"method": "r²SCAN", "program": "dft", "energy_above_hull_meV_per_atom": 108, "magnetic_order": "ferromagnetic"}, "notes_on_the_results": {"notes": ["Spin–orbit coupling is added to the collinear state by second variation. In r²SCAN the spin moments within atomic spheres are Zr −0.23, Fe1 2.39, Fe2 2.35, B −0.18 μB.", "The easiest direction is a. Spins along c cost 0.0225 meV per magnetic atom more, and along b, the hardest, 0.0470. The barrier between the first two is K = 0.201 MJ/m³, to within about 0.029 from the k-points and how they are summed.", "In meV per magnetic atom, the energy along c less that along a is made of +0.0142 from spin–orbit coupling in second variation with smearing, −0.0052 from removing the smearing and +0.0135 from the dipolar fields between the atoms (without a sample's shape). Half the change in each element's spin–orbit energy is Zr +0.0052, Fe +0.0084, B −0.0001. That splits what two elements cause together equally between them, and would add up to the first part if second order were exact.", "Orbital moments are means over a site's atoms, projected on orthogonalised (Löwdin) atomic orbitals, in second variation, and positive where parallel to the atom's spin.", "The dipolar part is summed over the spin density of the run without spin–orbit coupling. It leaves out each atom's field on itself, taking an atom to be all the points that lie nearest to it. With touching spheres as the atoms, it would be +0.0139 meV per magnetic atom, in place of +0.0135.", "In its projected form, r²SCAN sees the spin density only along the direction that is being tested, so a tilt of the spins away from that direction has no exchange field. Symmetry lets the spins cant when they lie along some of these directions. The projected form leaves out the energy of that canting, which can exceed the whole anisotropy, and reverse its sign.", "The finest k-mesh has 5,184 points. The directions' energies are summed on it by tetrahedra, which have no smearing but converge more slowly with the k-mesh. The density, the spin and orbital moments and the elements' shares have a Gaussian smearing of 0.1 eV. The PAW data and the cutoff, of 561 eV, are the defaults of the DFT code."]}, "run_times": {"this_property": ["r²SCAN single point (8 atoms, 648 k-points, spin-polarised): 27 s on 4 vCPUs (Intel Xeon).", "NumPy and SciPy, dipolar sum over the spin density: 4 s on 4 vCPUs (Intel Xeon).", "r²SCAN single point with force-theorem magnetic anisotropy, continued from the converged state (8 atoms, 648 k-points, 5,184-point k-mesh for the non-self-consistent bands, spin-polarised): 4.6 min on 4 vCPUs (Intel Xeon).", "Together these used 20 vCPU-minutes."]}}